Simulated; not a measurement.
{"formula": "MgCd2OsO6", "space_group": "P2_1/c", "property": "orbital make-up of the electronic states", "method": {"name": "r²SCAN, with Löwdin's projections of the states", "program": "our DFT code", "known_error": "In our tests on 61 crystals, our DFT code and VASP agreed within 0.05 eV on a centre and 1 point on a share nine times in ten, but another choice of orbitals often changes a share by 10 to 60% of itself, and typically moves a centre by 0.1 eV, or by 0.3 for an early metal's d and 0.7 for a metal's p."}, "notes": ["Our DFT code projects the states on free atoms' orbitals, made orthogonal by Löwdin's method, and our own script averages over energy, so counts and shares are approximate.", "A shell's centre is the mean energy of the middle 80% of its filled states, over all its element's atoms, and its marks are the means around their 10% and 90% points. Its count includes its share of the bonds, so a formally empty shell has one too.", "What a shell has below the lowest energy that is counted, as in the 2s bands of N, O and F, is left out, so its count can be short.", "In our tests against measurement (in arXiv:1505.05245 and arXiv:2007.11150), r²SCAN put the d states of Zn and Cd 1.6 to 3.2 eV too high.", "Energies are from the valence-band top, and states are counted down to −12 eV, or −17 for Cd 4d. A shell may have gaps between its marks, so its centre is a mean and needn't be a level. Weight in a distant band can pull a mark far out, and the centre too.", "The shares of the highest filled and the lowest empty state are means over any states that are degenerate with them. Those within 0.3 eV can differ, since a flatter band nearby can outweigh that state.", "The rest of the states lies in shells that aren't named, such as most elements' outer s, or in no orbital, as between the atoms. Most metals' empty p shells aren't projected on, so their neighbours' counts and shares take in part of that weight.", "These states are calculated without spin–orbit coupling, which would split Os 5d.", "The remaining notes are on the crystal's structure and ground state.", "The magnetic orders were compared without spin–orbit coupling, which is strong on Os, and can change which is lowest.", "r²SCAN can choose the wrong magnetic order, or give one to a crystal that really has none."], "caution": "The crystal's structure or ground state is in some doubt; see the notes after the results.", "values": {"filled_shells": {"Cd 4d": {"electrons_per_atom": 9.9, "centre_eV": -7.65, "lower_mark_eV": -8.1, "upper_mark_eV": -5.8}, "Os 5d": {"electrons_per_atom": 5.0, "centre_eV": -5.23, "lower_mark_eV": -7.8, "upper_mark_eV": -0.3}, "O 2p": {"electrons_per_atom": 5.1, "centre_eV": -3.67, "lower_mark_eV": -7.0, "upper_mark_eV": -1.7}}, "shares_within_0.3_eV_of_the_valence_band_top_percent": {"O 2p": 49, "Os 5d": 44, "Cd 4d": 1, "the rest": 7}, "shares_within_0.3_eV_of_the_conduction_band_bottom_percent": {"Os 5d": 47, "O 2p": 46, "Cd 4d": 1, "the rest": 6}, "shares_of_the_highest_filled_state_percent": {"O 2p": 53, "Os 5d": 42, "Cd 4d": 1, "the rest": 4}, "shares_of_the_lowest_empty_state_percent": {"Os 5d": 47, "O 2p": 43, "Cd 4d": 1, "the rest": 9}}, "structure": {"cell": {"a": 5.376, "b": 5.499, "c": 9.401, "beta": 125.55}, "sites": [["Mg", "2a", 0, 0, 0], ["Cd", "4e", 0.2649, 0.0475, 0.7479], ["Os", "2d", 0.5, 0, 0.5], ["O", "4e", 0.1544, 0.0292, 0.2621], ["O", "4e", 0.2686, 0.7006, 0.0568], ["O", "4e", 0.3659, 0.2194, 0.0558]], "relaxed_in": "r²SCAN", "starting_structure": "a calculated one from the Alexandria database"}, "ground_state": {"method": "r²SCAN", "program": "our DFT code", "energy_above_hull_meV_per_atom": 0, "magnetic_order": "antiferromagnetic"}, "notes_on_the_results": {"notes": ["The remaining notes are on the crystal's structure and ground state.", "Against the structure on which the magnetic orders were first compared, the lowest one's relaxation strains the crystal by up to 1.2% and shifts atoms by up to 0.09 Å.", "The ground state's band edges weren't searched for again with spin–orbit coupling, so its gap with that may be too wide.", "Without a U, the gap in r²SCAN of a compound with moments on an open d shell can be several times too narrow."]}, "run_times": {"this_property": ["Our DFT code, r²SCAN single point with density of states (40 atoms, 4×4×4 k-mesh, 8×8×8 k-mesh for the density of states, spin-polarised): 8.0 min on 16 vCPUs (Intel Xeon)."]}}